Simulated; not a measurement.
{"material": "amorphous La₀.₇Sr₀.₃O₁.₃₅ on GaN", "family": "amorphous insulators on GaN and silicon carbide", "design": {"channel": "GaN", "host": "La", "guest": "Sr", "share": 0.3, "nitrogen": 0}, "what": "one periodic stack of partly crystallised La₀.₇Sr₀.₃O₁.₃₅ and GaN(0001), with two interfaces", "formula": "Ga120La28Sr12H18N120O63", "method": "Quenched from the melt with the learned potential PET-MAD, and partly relaxed in r²SCAN with the channel's inner planes held. The barriers use this stack's line-up, HSE06 edges for the channel, and dielectric-dependent PBE0 edges for the vibrating glass. The channel is two mirrored halves, whose backs are capped with hydrogen and face each other across a gap.", "check_against_measurements": {"summary": "Barriers for holes were compared with 18 photoemission values from three groups, mostly of simple oxides on GaN. A change of insulator within one group's values was 0.63 eV off, against 1.03 eV for predicting no change, but among the metal oxides alone it was hardly better than predicting no change. Barriers for electrons failed the same check (1.6 eV off, no better than no change), and oxynitrides, the interface's own dipole and the other properties are unchecked.", "properties": {"barrier for holes": {"bar": "missed, with an error in a change of 0.63 eV, where 0.5 was allowed and predicting no change gives 1.03", "least_change_taken_as_resolved": "0.65 eV"}}, "failed": {"barrier for electrons": "an error in a change of 1.63 eV, against a bar of 0.50 and 1.60 for predicting no change"}}, "known_limit": "Against 12 measured cases on GaN and SiC, ten of this method's conduction edges were within about 0.8 eV, as often high as low. MgO's was about 3 eV too low, and that of an oxide of Al and Ti 1.5 eV too high. So a change in the barrier for electrons between insulators was no better than predicting none.", "caveats": ["By our own rule, a cell is partly crystallised if its cations' strongest Bragg peak is over half a perfect crystal's. Glassy ones have 0.15 to 0.4 of it, and some lie between.", "The hybrid's gaps of these glasses can miss those of real films by about 2 eV either way. Silica's is 9.9 eV against a measured 8.9 (Afanas'ev and Stesmans, 2000), and MgO's barriers on GaN are 2.3 eV for holes and 0.1 for electrons, against a measured 1.2 and 2.8 (Supardan and colleagues, 2019)."], "caution": "Some of these results are doubtful; see the notes after them.", "against_photoemission": "This very pair wasn't compared. In the check's La₂O₃ on GaN, the barrier for holes is 0.97 eV below one group's measured value. This design may miss by another amount.", "quench_ps": 14.1, "partly_crystallised": true, "strongest_bragg_peak_of_the_cations": 0.611, "barriers_ev": {"electrons": 1.432, "holes": 0.174}, "r2scan_gap_at_one_k_point_ev": 1.749, "largest_force_left_ev_angstrom": 0.091, "structure_from_learned_potential": {"lattice_angstrom": [[9.567, 5.524, 0.0], [-9.567, 5.524, 0.0], [0.0, 0.0, 49.067]], "sites_fractional": [["Ga", 0.9993, 0.5026, 0.5725], ["Ga", 0.1653, 0.8303, 0.5612], ["Ga", 0.9972, 0.0031, 0.5721], ["Ga", 0.1696, 0.3355, 0.5732], ["Ga", 0.3357, 0.6844, 0.5731], ["Ga", 0.3263, 0.159, 0.5739], ["Ga", 0.4961, 0.5078, 0.5723], ["Ga", 0.6667, 0.8402, 0.5715], ["Ga", 0.4982, 1.0, 0.559], ["Ga", 0.6556, 0.3305, 0.5745], ["Ga", 0.8314, 0.6628, 0.5743], ["Ga", 0.8326, 0.1705, 0.5731], ["N", 0.164, 0.6639, 0.5568], ["N", 0.3306, 0.0004, 0.5562], ["N", 0.1662, 0.167, 0.559], ["N", 0.3301, 0.5104, 0.5597], ["N", 0.5005, 0.8342, 0.5559], ["N", 0.4917, 0.3332, 0.5604], ["N", 0.6695, 0.6715, 0.5597], ["N", 0.8328, 0.0053, 0.5585], ["N", 0.665, 0.1703, 0.5584], ["N", 0.8269, 0.495, 0.5601], ["N", 0.9974, 0.8321, 0.5591], ["N", 0.0003, 0.3353, 0.5599], ["Ga", 0.1665, 0.6627, 0.5173], ["Ga", 0.332, 0.0026, 0.5158], ["Ga", 0.1667, 0.1673, 0.5194], ["Ga", 0.3326, 0.5006, 0.5197], ["Ga", 0.5, 0.8291, 0.5167], ["Ga", 0.4992, 0.3337, 0.52], ["Ga", 0.667, 0.6667, 0.5196], ["Ga", 0.8331, 0.001, 0.519], ["Ga", 0.6718, 0.1721, 0.5178], ["Ga", 0.8325, 0.4996, 0.5199], ["Ga", 0.9955, 0.8329, 0.5182], ["Ga", 0.0009, 0.3336, 0.5197], ["N", 0.0, 0.5, 0.5059], ["N", 0.1667, 0.8333, 0.5059], ["N", 0.0, 0.0, 0.5059], ["N", 0.1667, 0.3333, 0.5059], ["N", 0.3333, 0.6667, 0.5059], ["N", 0.3333, 0.1667, 0.5059], ["N", 0.5, 0.5, 0.5059], ["N", 0.6667, 0.8333, 0.5059], ["N", 0.5, 0.0, 0.5059], ["N", 0.6667, 0.3333, 0.5059], ["N", 0.8333, 0.6667, 0.5059], ["N", 0.8333, 0.1667, 0.5059], ["Ga", 0.0, 0.5, 0.466], ["Ga", 0.1667, 0.8333, 0.466], ["Ga", 0.0, 0.0, 0.466], ["Ga", 0.1667, 0.3333, 0.466], ["Ga", 0.3333, 0.6667, 0.466], ["Ga", 0.3333, 0.1667, 0.466], ["Ga", 0.5, 0.5, 0.466], ["Ga", 0.6667, 0.8333, 0.466], ["Ga", 0.5, 0.0, 0.466], ["Ga", 0.6667, 0.3333, 0.466], ["Ga", 0.8333, 0.6667, 0.466], ["Ga", 0.8333, 0.1667, 0.466], ["N", 0.1667, 0.6667, 0.4529], ["N", 0.3333, 1.0, 0.4529], ["N", 0.1667, 0.1667, 0.4529], ["N", 0.3333, 0.5, 0.4529], ["N", 0.5, 0.8333, 0.4529], ["N", 0.5, 0.3333, 0.4529], ["N", 0.6667, 0.6667, 0.4529], ["N", 0.8333, 1.0, 0.4529], ["N", 0.6667, 0.1667, 0.4529], ["N", 0.8333, 0.5, 0.4529], ["N", 0.0, 0.8333, 0.4529], ["N", 1.0, 0.3333, 0.4529], ["Ga", 0.1667, 0.6667, 0.413], ["Ga", 0.3333, 1.0, 0.413], ["Ga", 0.1667, 0.1667, 0.413], ["Ga", 0.3333, 0.5, 0.413], ["Ga", 0.5, 0.8333, 0.413], ["Ga", 0.5, 0.3333, 0.413], ["Ga", 0.6667, 0.6667, 0.413], ["Ga", 0.8333, 1.0, 0.413], ["Ga", 0.6667, 0.1667, 0.413], ["Ga", 0.8333, 0.5, 0.413], ["Ga", 0.0, 0.8333, 0.413], ["Ga", 1.0, 0.3333, 0.413], ["N", 0.0, 0.5, 0.4], ["N", 0.1667, 0.8333, 0.4], ["N", 0.0, 0.0, 0.4], ["N", 0.1667, 0.3333, 0.4], ["N", 0.3333, 0.6667, 0.4], ["N", 0.3333, 0.1667, 0.4], ["N", 0.5, 0.5, 0.4], ["N", 0.6667, 0.8333, 0.4], ["N", 0.5, 0.0, 0.4], ["N", 0.6667, 0.3333, 0.4], ["N", 0.8333, 0.6667, 0.4], ["N", 0.8333, 0.1667, 0.4], ["Ga", 0.0, 0.5, 0.3601], ["Ga", 0.1667, 0.8333, 0.3601], ["Ga", 0.0, 0.0, 0.3601], ["Ga", 0.1667, 0.3333, 0.3601], ["Ga", 0.3333, 0.6667, 0.3601], ["Ga", 0.3333, 0.1667, 0.3601], ["Ga", 0.5, 0.5, 0.3601], ["Ga", 0.6667, 0.8333, 0.3601], ["Ga", 0.5, 0.0, 0.3601], ["Ga", 0.6667, 0.3333, 0.3601], ["Ga", 0.8333, 0.6667, 0.3601], ["Ga", 0.8333, 0.1667, 0.3601], ["N", 0.1667, 0.6667, 0.3471], ["N", 0.3333, 1.0, 0.3471], ["N", 0.1667, 0.1667, 0.3471], ["N", 0.3333, 0.5, 0.3471], ["N", 0.5, 0.8333, 0.3471], ["N", 0.5, 0.3333, 0.3471], ["N", 0.6667, 0.6667, 0.3471], ["N", 0.8333, 1.0, 0.3471], ["N", 0.6667, 0.1667, 0.3471], ["N", 0.8333, 0.5, 0.3471], ["N", 0.0, 0.8333, 0.3471], ["N", 1.0, 0.3333, 0.3471], ["H", 0.3333, 1.0, 0.3263], ["H", 0.1667, 0.1667, 0.3263], ["H", 0.3333, 0.5, 0.3263], ["H", 0.5, 0.8333, 0.3263], ["H", 0.6667, 0.6667, 0.3263], ["H", 0.6667, 0.1667, 0.3263], ["H", 0.8333, 0.5, 0.3263], ["H", 0.0, 0.8333, 0.3263], ["H", 1.0, 0.3333, 0.3263], ["Ga", 0.0026, 0.5139, 0.0034], ["Ga", 0.1536, 0.818, 0.004], ["Ga", 0.0034, 0.9989, 0.9975], ["Ga", 0.1735, 0.3289, 0.9968], ["Ga", 0.3286, 0.661, 0.9988], ["Ga", 0.336, 0.1612, 0.001], ["Ga", 0.5018, 0.4977, 0.0081], ["Ga", 0.6585, 0.8236, 0.9966], ["Ga", 0.494, 0.9935, 0.9992], ["Ga", 0.667, 0.3424, 0.9992], ["Ga", 0.8494, 0.6617, 0.0026], ["Ga", 0.8335, 0.1753, 0.9954], ["N", 0.1737, 0.6657, 0.0162], ["N", 0.3255, 0.9887, 0.0132], ["N", 0.1676, 0.1638, 0.0125], ["N", 0.3341, 0.4978, 0.0128], ["N", 0.498, 0.827, 0.0123], ["N", 0.4992, 0.3305, 0.0148], ["N", 0.6753, 0.6648, 0.0113], ["N", 0.8305, 0.9999, 0.0087], ["N", 0.6632, 0.1684, 0.0108], ["N", 0.8301, 0.4924, 0.0163], ["N", 0.9979, 0.8377, 0.0151], ["N", 0.006, 0.34, 0.0099], ["Ga", 0.1682, 0.6667, 0.0548], ["Ga", 0.3331, 0.9986, 0.0532], ["Ga", 0.1664, 0.1661, 0.0523], ["Ga", 0.3305, 0.4995, 0.0534], ["Ga", 0.4996, 0.8325, 0.0522], ["Ga", 0.5003, 0.3311, 0.0544], ["Ga", 0.6698, 0.6694, 0.0534], ["Ga", 0.8332, 0.0005, 0.0508], ["Ga", 0.6669, 0.167, 0.0516], ["Ga", 0.8323, 0.4984, 0.0549], ["Ga", 0.0002, 0.8354, 0.0542], ["Ga", 0.0006, 0.3332, 0.0517], ["N", 0.0, 0.5, 0.066], ["N", 0.1667, 0.8333, 0.066], ["N", 0.0, 0.0, 0.066], ["N", 0.1667, 0.3333, 0.066], ["N", 0.3333, 0.6667, 0.066], ["N", 0.3333, 0.1667, 0.066], ["N", 0.5, 0.5, 0.066], ["N", 0.6667, 0.8333, 0.066], ["N", 0.5, 0.0, 0.066], ["N", 0.6667, 0.3333, 0.066], ["N", 0.8333, 0.6667, 0.066], ["N", 0.8333, 0.1667, 0.066], ["Ga", 0.0, 0.5, 0.1059], ["Ga", 0.1667, 0.8333, 0.1059], ["Ga", 0.0, 0.0, 0.1059], ["Ga", 0.1667, 0.3333, 0.1059], ["Ga", 0.3333, 0.6667, 0.1059], ["Ga", 0.3333, 0.1667, 0.1059], ["Ga", 0.5, 0.5, 0.1059], ["Ga", 0.6667, 0.8333, 0.1059], ["Ga", 0.5, 0.0, 0.1059], ["Ga", 0.6667, 0.3333, 0.1059], ["Ga", 0.8333, 0.6667, 0.1059], ["Ga", 0.8333, 0.1667, 0.1059], ["N", 0.1667, 0.6667, 0.1189], ["N", 0.3333, 1.0, 0.1189], ["N", 0.1667, 0.1667, 0.1189], ["N", 0.3333, 0.5, 0.1189], ["N", 0.5, 0.8333, 0.1189], ["N", 0.5, 0.3333, 0.1189], ["N", 0.6667, 0.6667, 0.1189], ["N", 0.8333, 1.0, 0.1189], ["N", 0.6667, 0.1667, 0.1189], ["N", 0.8333, 0.5, 0.1189], ["N", 0.0, 0.8333, 0.1189], ["N", 1.0, 0.3333, 0.1189], ["Ga", 0.1667, 0.6667, 0.1588], ["Ga", 0.3333, 1.0, 0.1588], ["Ga", 0.1667, 0.1667, 0.1588], ["Ga", 0.3333, 0.5, 0.1588], ["Ga", 0.5, 0.8333, 0.1588], ["Ga", 0.5, 0.3333, 0.1588], ["Ga", 0.6667, 0.6667, 0.1588], ["Ga", 0.8333, 1.0, 0.1588], ["Ga", 0.6667, 0.1667, 0.1588], ["Ga", 0.8333, 0.5, 0.1588], ["Ga", 0.0, 0.8333, 0.1588], ["Ga", 1.0, 0.3333, 0.1588], ["N", 0.0, 0.5, 0.1718], ["N", 0.1667, 0.8333, 0.1718], ["N", 0.0, 0.0, 0.1718], ["N", 0.1667, 0.3333, 0.1718], ["N", 0.3333, 0.6667, 0.1718], ["N", 0.3333, 0.1667, 0.1718], ["N", 0.5, 0.5, 0.1718], ["N", 0.6667, 0.8333, 0.1718], ["N", 0.5, 0.0, 0.1718], ["N", 0.6667, 0.3333, 0.1718], ["N", 0.8333, 0.6667, 0.1718], ["N", 0.8333, 0.1667, 0.1718], ["Ga", 0.0, 0.5, 0.2117], ["Ga", 0.1667, 0.8333, 0.2117], ["Ga", 0.0, 0.0, 0.2117], ["Ga", 0.1667, 0.3333, 0.2117], ["Ga", 0.3333, 0.6667, 0.2117], ["Ga", 0.3333, 0.1667, 0.2117], ["Ga", 0.5, 0.5, 0.2117], ["Ga", 0.6667, 0.8333, 0.2117], ["Ga", 0.5, 0.0, 0.2117], ["Ga", 0.6667, 0.3333, 0.2117], ["Ga", 0.8333, 0.6667, 0.2117], ["Ga", 0.8333, 0.1667, 0.2117], ["N", 0.1667, 0.6667, 0.2248], ["N", 0.3333, 1.0, 0.2248], ["N", 0.1667, 0.1667, 0.2248], ["N", 0.3333, 0.5, 0.2248], ["N", 0.5, 0.8333, 0.2248], ["N", 0.5, 0.3333, 0.2248], ["N", 0.6667, 0.6667, 0.2248], ["N", 0.8333, 1.0, 0.2248], ["N", 0.6667, 0.1667, 0.2248], ["N", 0.8333, 0.5, 0.2248], ["N", 0.0, 0.8333, 0.2248], ["N", 1.0, 0.3333, 0.2248], ["H", 0.3333, 1.0, 0.2456], ["H", 0.1667, 0.1667, 0.2456], ["H", 0.3333, 0.5, 0.2456], ["H", 0.5, 0.8333, 0.2456], ["H", 0.6667, 0.6667, 0.2456], ["H", 0.6667, 0.1667, 0.2456], ["H", 0.8333, 0.5, 0.2456], ["H", 0.0, 0.8333, 0.2456], ["H", 1.0, 0.3333, 0.2456], ["Sr", 0.6742, 0.1816, 0.7033], ["O", 0.6892, 0.4122, 0.9639], ["La", 0.6154, 0.1993, 0.9386], ["O", 0.8234, 0.925, 0.7494], ["La", 0.4186, 0.8016, 0.8281], ["O", 0.476, 0.2886, 0.9145], ["O", 0.613, 0.7379, 0.7074], ["O", 0.4043, 0.0018, 0.843], ["O", 0.3146, 0.1038, 0.6095], ["O", 0.8049, 0.7343, 0.9181], ["O", 0.3003, 0.2627, 0.8531], ["O", 0.2281, 0.6201, 0.677], ["O", 0.9562, 0.47, 0.7912], ["O", 0.8653, 0.7173, 0.719], ["O", 0.2011, 0.8809, 0.7273], ["La", 0.9756, 0.1433, 0.6384], ["La", 0.399, 0.3254, 0.6347], ["O", 0.8862, 0.2083, 0.8461], ["O", 0.5674, 0.5484, 0.8807], ["La", 0.9719, 0.6546, 0.8154], ["O", 0.5391, 0.0389, 0.664], ["La", 0.9469, 0.4567, 0.8745], ["La", 0.6376, 0.5215, 0.7073], ["O", 0.3907, 0.1717, 0.9657], ["O", 0.1847, 0.9442, 0.9127], ["Sr", 0.2098, 0.8124, 0.8764], ["O", 0.7203, 0.2792, 0.8885], ["O", 0.8861, 0.1658, 0.7094], ["O", 0.7846, 0.9313, 0.6586], ["La", 0.3502, 0.5246, 0.8686], ["Sr", 0.4589, 0.8142, 0.6884], ["Sr", 0.5904, 0.542, 0.8052], ["La", 0.2104, 0.5411, 0.6334], ["La", 0.0081, 0.76, 0.9344], ["La", 0.3702, 0.9499, 0.7605], ["O", 0.0442, 0.5928, 0.911], ["O", 0.3916, 0.1613, 0.7811], ["O", 0.6582, 0.8598, 0.841], ["O", 0.2751, 0.6308, 0.9629], ["O", 0.1547, 0.8577, 0.7908], ["O", 0.6173, 0.775, 0.9597], ["Sr", 0.5997, 0.5329, 0.9349], ["Sr", 0.0374, 0.677, 0.6978], ["O", 0.3974, 0.7707, 0.7802], ["O", 0.3934, 0.5667, 0.8234], ["La", 0.5638, 0.0211, 0.6215], ["O", 0.6928, 0.4289, 0.8314], ["O", 0.4498, 0.2615, 0.7154], ["O", 0.1834, 0.3298, 0.6104], ["La", 0.2416, 0.068, 0.819], ["Sr", 0.1965, 0.5233, 0.7902], ["La", 0.9481, 0.1745, 0.7547], ["La", 0.053, 0.1696, 0.8676], ["O", 0.8073, 0.1734, 0.6103], ["O", 0.1715, 0.3793, 0.748], ["O", 0.8399, 0.205, 0.9582], ["Sr", 0.7607, 0.2714, 0.8097], ["O", 0.0765, 0.0942, 0.7845], ["Sr", 0.8198, 0.9793, 0.9385], ["O", 0.6268, 0.2943, 0.6115], ["O", 0.026, 0.5394, 0.6092], ["O", 0.0127, 0.9714, 0.8415], ["La", 0.845, 0.9602, 0.8098], ["O", 0.6355, 0.8576, 0.6073], ["O", 0.3341, 0.7597, 0.6071], ["O", 0.3982, 0.747, 0.8839], ["O", 0.7582, 0.0835, 0.7854], ["O", 0.1944, 0.3139, 0.96], ["O", 0.5207, 0.5246, 0.7556], ["La", 0.2451, 0.1565, 0.9349], ["O", 0.9822, 0.9834, 0.6085], ["O", 0.0696, 0.877, 0.6703], ["O", 0.0001, 0.3603, 0.6531], ["La", 0.5864, 0.7792, 0.7524], ["O", 0.1194, 0.383, 0.8904], ["La", 0.8586, 0.921, 0.7009], ["La", 0.6805, 0.0461, 0.873], ["O", 0.943, 0.6729, 0.8631], ["O", 0.1742, 0.6464, 0.8366], ["La", 0.7946, 0.7639, 0.8729], ["La", 0.4422, 0.7998, 0.9342], ["Sr", 0.1226, 0.3627, 0.6969], ["O", 0.4844, 0.9801, 0.9622], ["O", 0.1055, 0.0864, 0.7245], ["La", 0.3292, 0.2915, 0.7531], ["O", 0.4902, 0.5276, 0.6092], ["O", 0.2063, 0.2337, 0.6656], ["O", 0.8234, 0.7435, 0.7952], ["O", 0.5277, 0.9459, 0.7294], ["La", 0.6891, 0.716, 0.6345], ["La", 0.8305, 0.4138, 0.6388], ["La", 0.5361, 0.3216, 0.869], ["O", 0.8434, 0.6617, 0.6118], ["La", 0.0085, 0.8743, 0.7568], ["O", 0.0231, 0.9739, 0.9606], ["La", 0.2444, 0.0684, 0.6938], ["Sr", 0.0763, 0.4252, 0.9403], ["O", 0.8589, 0.0004, 0.8897], ["Sr", 0.0946, 0.8613, 0.624], ["O", 0.624, 0.005, 0.916], ["O", 0.5657, 0.5137, 0.6625], ["O", 0.002, 0.6627, 0.9782], ["O", 0.7919, 0.4399, 0.6846]]}, "structure_after_r2scan": {"lattice_angstrom": [[9.567, 5.524, 0.0], [-9.567, 5.524, 0.0], [0.0, 0.0, 49.067]], "sites_fractional": [["Ga", 0.9979, 0.5023, 0.5729], ["Ga", 0.1684, 0.8295, 0.5634], ["Ga", 0.9971, 0.0029, 0.573], ["Ga", 0.1684, 0.3349, 0.5735], ["Ga", 0.3349, 0.6865, 0.5726], ["Ga", 0.3268, 0.1597, 0.574], ["Ga", 0.4957, 0.5098, 0.5736], ["Ga", 0.6656, 0.8396, 0.5722], ["Ga", 0.4974, 0.9989, 0.5601], ["Ga", 0.6564, 0.3303, 0.5746], ["Ga", 0.8331, 0.664, 0.5744], ["Ga", 0.8333, 0.1697, 0.5736], ["N", 0.1622, 0.6621, 0.5564], ["N", 0.3308, 0.0007, 0.5562], ["N", 0.1661, 0.1669, 0.5592], ["N", 0.3303, 0.5111, 0.56], ["N", 0.501, 0.8344, 0.5557], ["N", 0.4921, 0.335, 0.5607], ["N", 0.6694, 0.6713, 0.56], ["N", 0.8328, 0.0042, 0.5587], ["N", 0.6649, 0.1695, 0.5585], ["N", 0.8266, 0.4954, 0.56], ["N", 0.0003, 0.8333, 0.5595], ["N", 0.9996, 0.3353, 0.5599], ["Ga", 0.166, 0.6633, 0.5175], ["Ga", 0.3317, 0.0021, 0.5164], ["Ga", 0.1666, 0.1672, 0.5197], ["Ga", 0.3326, 0.5009, 0.5201], ["Ga", 0.5003, 0.8297, 0.5169], ["Ga", 0.499, 0.3342, 0.5204], ["Ga", 0.6669, 0.6667, 0.52], ["Ga", 0.8333, 0.0009, 0.5195], ["Ga", 0.6713, 0.1716, 0.5183], ["Ga", 0.8325, 0.4996, 0.5201], ["Ga", 0.9969, 0.8332, 0.5189], ["Ga", 0.0008, 0.3337, 0.52], ["N", 0.0, 0.5, 0.5059], ["N", 0.1667, 0.8333, 0.5059], ["N", 0.0, 0.0, 0.5059], ["N", 0.1667, 0.3333, 0.5059], ["N", 0.3333, 0.6667, 0.5059], ["N", 0.3333, 0.1667, 0.5059], ["N", 0.5, 0.5, 0.5059], ["N", 0.6667, 0.8333, 0.5059], ["N", 0.5, 0.0, 0.5059], ["N", 0.6667, 0.3333, 0.5059], ["N", 0.8333, 0.6667, 0.5059], ["N", 0.8333, 0.1667, 0.5059], ["Ga", 0.0, 0.5, 0.466], ["Ga", 0.1667, 0.8333, 0.466], ["Ga", 0.0, 0.0, 0.466], ["Ga", 0.1667, 0.3333, 0.466], ["Ga", 0.3333, 0.6667, 0.466], ["Ga", 0.3333, 0.1667, 0.466], ["Ga", 0.5, 0.5, 0.466], ["Ga", 0.6667, 0.8333, 0.466], ["Ga", 0.5, 0.0, 0.466], ["Ga", 0.6667, 0.3333, 0.466], ["Ga", 0.8333, 0.6667, 0.466], ["Ga", 0.8333, 0.1667, 0.466], ["N", 0.1667, 0.6667, 0.4529], ["N", 0.3333, 1.0, 0.4529], ["N", 0.1667, 0.1667, 0.4529], ["N", 0.3333, 0.5, 0.4529], ["N", 0.5, 0.8333, 0.4529], ["N", 0.5, 0.3333, 0.4529], ["N", 0.6667, 0.6667, 0.4529], ["N", 0.8333, 1.0, 0.4529], ["N", 0.6667, 0.1667, 0.4529], ["N", 0.8333, 0.5, 0.4529], ["N", 0.0, 0.8333, 0.4529], ["N", 1.0, 0.3333, 0.4529], ["Ga", 0.1667, 0.6667, 0.413], ["Ga", 0.3333, 1.0, 0.413], ["Ga", 0.1667, 0.1667, 0.413], ["Ga", 0.3333, 0.5, 0.413], ["Ga", 0.5, 0.8333, 0.413], ["Ga", 0.5, 0.3333, 0.413], ["Ga", 0.6667, 0.6667, 0.413], ["Ga", 0.8333, 1.0, 0.413], ["Ga", 0.6667, 0.1667, 0.413], ["Ga", 0.8333, 0.5, 0.413], ["Ga", 0.0, 0.8333, 0.413], ["Ga", 1.0, 0.3333, 0.413], ["N", 0.0, 0.5, 0.4], ["N", 0.1667, 0.8333, 0.4], ["N", 0.0, 0.0, 0.4], ["N", 0.1667, 0.3333, 0.4], ["N", 0.3333, 0.6667, 0.4], ["N", 0.3333, 0.1667, 0.4], ["N", 0.5, 0.5, 0.4], ["N", 0.6667, 0.8333, 0.4], ["N", 0.5, 0.0, 0.4], ["N", 0.6667, 0.3333, 0.4], ["N", 0.8333, 0.6667, 0.4], ["N", 0.8333, 0.1667, 0.4], ["Ga", 0.0, 0.5, 0.3601], ["Ga", 0.1667, 0.8333, 0.3601], ["Ga", 0.0, 0.0, 0.3601], ["Ga", 0.1667, 0.3333, 0.3601], ["Ga", 0.3333, 0.6667, 0.3601], ["Ga", 0.3333, 0.1667, 0.3601], ["Ga", 0.5, 0.5, 0.3601], ["Ga", 0.6667, 0.8333, 0.3601], ["Ga", 0.5, 0.0, 0.3601], ["Ga", 0.6667, 0.3333, 0.3601], ["Ga", 0.8333, 0.6667, 0.3601], ["Ga", 0.8333, 0.1667, 0.3601], ["N", 0.1667, 0.6667, 0.3471], ["N", 0.3333, 1.0, 0.3471], ["N", 0.1667, 0.1667, 0.3471], ["N", 0.3333, 0.5, 0.3471], ["N", 0.5, 0.8333, 0.3471], ["N", 0.5, 0.3333, 0.3471], ["N", 0.6667, 0.6667, 0.3471], ["N", 0.8333, 1.0, 0.3471], ["N", 0.6667, 0.1667, 0.3471], ["N", 0.8333, 0.5, 0.3471], ["N", 0.0, 0.8333, 0.3471], ["N", 1.0, 0.3333, 0.3471], ["H", 0.3333, 1.0, 0.3263], ["H", 0.1667, 0.1667, 0.3263], ["H", 0.3333, 0.5, 0.3263], ["H", 0.5, 0.8333, 0.3263], ["H", 0.6667, 0.6667, 0.3263], ["H", 0.6667, 0.1667, 0.3263], ["H", 0.8333, 0.5, 0.3263], ["H", 0.0, 0.8333, 0.3263], ["H", 1.0, 0.3333, 0.3263], ["Ga", 0.0041, 0.5147, 0.0024], ["Ga", 0.1551, 0.8189, 0.0036], ["Ga", 0.0071, 0.9988, 0.9975], ["Ga", 0.1755, 0.3291, 0.9971], ["Ga", 0.3303, 0.6617, 0.999], ["Ga", 0.3367, 0.1616, 0.0004], ["Ga", 0.5033, 0.4979, 0.007], ["Ga", 0.6625, 0.8251, 0.9968], ["Ga", 0.4962, 0.9942, 0.9991], ["Ga", 0.6685, 0.3419, 0.9992], ["Ga", 0.8506, 0.6615, 0.0019], ["Ga", 0.8363, 0.1753, 0.9956], ["N", 0.1743, 0.6662, 0.0161], ["N", 0.3272, 0.9892, 0.0131], ["N", 0.1695, 0.1638, 0.0129], ["N", 0.3361, 0.4983, 0.0131], ["N", 0.5006, 0.8276, 0.0124], ["N", 0.5004, 0.331, 0.0146], ["N", 0.6768, 0.6648, 0.0117], ["N", 0.8339, 0.0006, 0.0091], ["N", 0.6655, 0.1686, 0.0111], ["N", 0.8324, 0.4932, 0.0162], ["N", 0.999, 0.8364, 0.0152], ["N", 0.0082, 0.3409, 0.0102], ["Ga", 0.168, 0.6666, 0.0545], ["Ga", 0.3331, 0.9986, 0.0527], ["Ga", 0.1666, 0.166, 0.0522], ["Ga", 0.3312, 0.4996, 0.053], ["Ga", 0.5, 0.8326, 0.0519], ["Ga", 0.5003, 0.3314, 0.0539], ["Ga", 0.67, 0.6691, 0.0529], ["Ga", 0.8338, 0.0006, 0.0505], ["Ga", 0.6672, 0.1672, 0.0513], ["Ga", 0.8327, 0.4986, 0.0545], ["Ga", 0.0001, 0.8351, 0.0539], ["Ga", 0.001, 0.3339, 0.0513], ["N", 0.0, 0.5, 0.066], ["N", 0.1667, 0.8333, 0.066], ["N", 0.0, 0.0, 0.066], ["N", 0.1667, 0.3333, 0.066], ["N", 0.3333, 0.6667, 0.066], ["N", 0.3333, 0.1667, 0.066], ["N", 0.5, 0.5, 0.066], ["N", 0.6667, 0.8333, 0.066], ["N", 0.5, 0.0, 0.066], ["N", 0.6667, 0.3333, 0.066], ["N", 0.8333, 0.6667, 0.066], ["N", 0.8333, 0.1667, 0.066], ["Ga", 0.0, 0.5, 0.1059], ["Ga", 0.1667, 0.8333, 0.1059], ["Ga", 0.0, 0.0, 0.1059], ["Ga", 0.1667, 0.3333, 0.1059], ["Ga", 0.3333, 0.6667, 0.1059], ["Ga", 0.3333, 0.1667, 0.1059], ["Ga", 0.5, 0.5, 0.1059], ["Ga", 0.6667, 0.8333, 0.1059], ["Ga", 0.5, 0.0, 0.1059], ["Ga", 0.6667, 0.3333, 0.1059], ["Ga", 0.8333, 0.6667, 0.1059], ["Ga", 0.8333, 0.1667, 0.1059], ["N", 0.1667, 0.6667, 0.1189], ["N", 0.3333, 1.0, 0.1189], ["N", 0.1667, 0.1667, 0.1189], ["N", 0.3333, 0.5, 0.1189], ["N", 0.5, 0.8333, 0.1189], ["N", 0.5, 0.3333, 0.1189], ["N", 0.6667, 0.6667, 0.1189], ["N", 0.8333, 1.0, 0.1189], ["N", 0.6667, 0.1667, 0.1189], ["N", 0.8333, 0.5, 0.1189], ["N", 0.0, 0.8333, 0.1189], ["N", 1.0, 0.3333, 0.1189], ["Ga", 0.1667, 0.6667, 0.1588], ["Ga", 0.3333, 1.0, 0.1588], ["Ga", 0.1667, 0.1667, 0.1588], ["Ga", 0.3333, 0.5, 0.1588], ["Ga", 0.5, 0.8333, 0.1588], ["Ga", 0.5, 0.3333, 0.1588], ["Ga", 0.6667, 0.6667, 0.1588], ["Ga", 0.8333, 1.0, 0.1588], ["Ga", 0.6667, 0.1667, 0.1588], ["Ga", 0.8333, 0.5, 0.1588], ["Ga", 0.0, 0.8333, 0.1588], ["Ga", 1.0, 0.3333, 0.1588], ["N", 0.0, 0.5, 0.1718], ["N", 0.1667, 0.8333, 0.1718], ["N", 0.0, 0.0, 0.1718], ["N", 0.1667, 0.3333, 0.1718], ["N", 0.3333, 0.6667, 0.1718], ["N", 0.3333, 0.1667, 0.1718], ["N", 0.5, 0.5, 0.1718], ["N", 0.6667, 0.8333, 0.1718], ["N", 0.5, 0.0, 0.1718], ["N", 0.6667, 0.3333, 0.1718], ["N", 0.8333, 0.6667, 0.1718], ["N", 0.8333, 0.1667, 0.1718], ["Ga", 0.0, 0.5, 0.2117], ["Ga", 0.1667, 0.8333, 0.2117], ["Ga", 0.0, 0.0, 0.2117], ["Ga", 0.1667, 0.3333, 0.2117], ["Ga", 0.3333, 0.6667, 0.2117], ["Ga", 0.3333, 0.1667, 0.2117], ["Ga", 0.5, 0.5, 0.2117], ["Ga", 0.6667, 0.8333, 0.2117], ["Ga", 0.5, 0.0, 0.2117], ["Ga", 0.6667, 0.3333, 0.2117], ["Ga", 0.8333, 0.6667, 0.2117], ["Ga", 0.8333, 0.1667, 0.2117], ["N", 0.1667, 0.6667, 0.2248], ["N", 0.3333, 1.0, 0.2248], ["N", 0.1667, 0.1667, 0.2248], ["N", 0.3333, 0.5, 0.2248], ["N", 0.5, 0.8333, 0.2248], ["N", 0.5, 0.3333, 0.2248], ["N", 0.6667, 0.6667, 0.2248], ["N", 0.8333, 1.0, 0.2248], ["N", 0.6667, 0.1667, 0.2248], ["N", 0.8333, 0.5, 0.2248], ["N", 0.0, 0.8333, 0.2248], ["N", 1.0, 0.3333, 0.2248], ["H", 0.3333, 1.0, 0.2456], ["H", 0.1667, 0.1667, 0.2456], ["H", 0.3333, 0.5, 0.2456], ["H", 0.5, 0.8333, 0.2456], ["H", 0.6667, 0.6667, 0.2456], ["H", 0.6667, 0.1667, 0.2456], ["H", 0.8333, 0.5, 0.2456], ["H", 0.0, 0.8333, 0.2456], ["H", 1.0, 0.3333, 0.2456], ["Sr", 0.7086, 0.1786, 0.7014], ["O", 0.6914, 0.4108, 0.9643], ["La", 0.624, 0.1979, 0.9382], ["O", 0.8489, 0.9212, 0.7479], ["La", 0.4511, 0.809, 0.8256], ["O", 0.4833, 0.2901, 0.9139], ["O", 0.638, 0.7227, 0.7037], ["O", 0.4724, 0.0146, 0.8473], ["O", 0.3208, 0.1048, 0.6094], ["O", 0.8214, 0.7396, 0.9174], ["O", 0.3195, 0.2598, 0.8506], ["O", 0.2626, 0.6235, 0.6752], ["O", 0.9876, 0.4805, 0.7919], ["O", 0.8933, 0.7103, 0.7195], ["O", 0.2301, 0.8803, 0.7251], ["La", 0.9791, 0.1516, 0.64], ["La", 0.4169, 0.3262, 0.635], ["O", 0.9011, 0.234, 0.8486], ["O", 0.5871, 0.5486, 0.8789], ["La", 0.0059, 0.6642, 0.8155], ["O", 0.5418, 0.0462, 0.6639], ["La", 0.9477, 0.4572, 0.8743], ["La", 0.6682, 0.5158, 0.7071], ["O", 0.3925, 0.1703, 0.9656], ["O", 0.2071, 0.9456, 0.9132], ["Sr", 0.2405, 0.8142, 0.8765], ["O", 0.7335, 0.2875, 0.8917], ["O", 0.9202, 0.1613, 0.7052], ["O", 0.7795, 0.9317, 0.6593], ["La", 0.3709, 0.5288, 0.8671], ["Sr", 0.4978, 0.8197, 0.6854], ["Sr", 0.6175, 0.5365, 0.805], ["La", 0.2109, 0.5423, 0.6321], ["La", 0.0251, 0.7613, 0.933], ["La", 0.4036, 0.9562, 0.758], ["O", 0.0626, 0.5949, 0.911], ["O", 0.425, 0.1674, 0.7806], ["O", 0.6854, 0.8674, 0.8402], ["O", 0.2796, 0.633, 0.9633], ["O", 0.1896, 0.8654, 0.7893], ["O", 0.6289, 0.7766, 0.9603], ["Sr", 0.6147, 0.534, 0.9321], ["Sr", 0.0645, 0.6773, 0.6969], ["O", 0.432, 0.7788, 0.7772], ["O", 0.4231, 0.5725, 0.8208], ["La", 0.566, 0.0263, 0.6217], ["O", 0.7283, 0.4337, 0.8338], ["O", 0.4721, 0.2594, 0.7144], ["O", 0.1788, 0.329, 0.6105], ["La", 0.257, 0.0764, 0.8165], ["Sr", 0.2265, 0.532, 0.7881], ["La", 0.9811, 0.1725, 0.7523], ["La", 0.0665, 0.1784, 0.8653], ["O", 0.8098, 0.1697, 0.6105], ["O", 0.1999, 0.3835, 0.7465], ["O", 0.8462, 0.2051, 0.9588], ["Sr", 0.7876, 0.2783, 0.8084], ["O", 0.1102, 0.1008, 0.7838], ["Sr", 0.8322, 0.9791, 0.9371], ["O", 0.6296, 0.2949, 0.6114], ["O", 0.0226, 0.5437, 0.6092], ["O", 0.0321, 0.9763, 0.8395], ["La", 0.8648, 0.9541, 0.8077], ["O", 0.6289, 0.8519, 0.6077], ["O", 0.3265, 0.7718, 0.6049], ["O", 0.4166, 0.7395, 0.8861], ["O", 0.8055, 0.1014, 0.7844], ["O", 0.204, 0.3139, 0.961], ["O", 0.5512, 0.5232, 0.7542], ["La", 0.2551, 0.1593, 0.9333], ["O", 0.9833, 0.9871, 0.6096], ["O", 0.0711, 0.8754, 0.6707], ["O", 0.009, 0.3709, 0.6534], ["La", 0.61, 0.7678, 0.7496], ["O", 0.1515, 0.3801, 0.8915], ["La", 0.8868, 0.9169, 0.6989], ["La", 0.6907, 0.052, 0.8725], ["O", 0.9725, 0.6837, 0.8629], ["O", 0.2131, 0.6637, 0.8355], ["La", 0.817, 0.7712, 0.8716], ["La", 0.4545, 0.7996, 0.9343], ["Sr", 0.1535, 0.3717, 0.6958], ["O", 0.4911, 0.9801, 0.9625], ["O", 0.1353, 0.084, 0.7243], ["La", 0.3575, 0.2924, 0.752], ["O", 0.4883, 0.5311, 0.6105], ["O", 0.2291, 0.2395, 0.6653], ["O", 0.848, 0.7402, 0.7947], ["O", 0.5617, 0.9454, 0.7267], ["La", 0.6967, 0.7194, 0.6352], ["La", 0.8272, 0.4316, 0.64], ["La", 0.5501, 0.3173, 0.8684], ["O", 0.8479, 0.667, 0.6117], ["La", 0.0353, 0.8688, 0.7553], ["O", 0.0323, 0.9745, 0.9612], ["La", 0.2729, 0.0687, 0.693], ["Sr", 0.0919, 0.4248, 0.9384], ["O", 0.8824, 0.0081, 0.8888], ["Sr", 0.102, 0.8685, 0.6243], ["O", 0.6366, 0.0062, 0.9163], ["O", 0.6201, 0.4981, 0.6583], ["O", 0.0034, 0.6637, 0.9778], ["O", 0.8199, 0.4387, 0.6869]]}, "definitions": "The barrier for holes is the channel's valence edge less the insulator's, and that for electrons is the insulator's conduction edge less the channel's. By our own rule, the glass's valence edge passes over one filled level for every 20 anions, which in oxides usually puts it 0.2 to 0.7 eV under the highest, and with nitrogen can put it further. Its conduction edge passes over up to as many empty levels that are spread over fewer than ten atoms.", "notes_on_the_results": {"caveats": ["Half or more of this design's stacks partly crystallised, so its mean barriers aren't those of a wholly amorphous insulator."]}, "run_times": ["r²SCAN and HSE06 on the channel's crystal (4 atoms): 11 s on 16 vCPUs (Intel Xeon).", "melt, quench and vibrations of the glass with PET-MAD, 6 runs (94 atoms): 1,243 to 1,308 s each on 4 vCPUs (AMD EPYC).", "r²SCAN relaxation of the glass in the DFT code, 6 runs (94 atoms): 327 to 1,416 s each on 16 vCPUs (Intel Xeon).", "levels of the glass in the DFT code, once with HSE06 and twice with dielectric-dependent PBE0, 6 runs (94 atoms): 475 to 871 s each on 16 vCPUs (Intel Xeon).", "melt and quench of the insulator on the channel with PET-MAD, 10 runs (271 atoms): 1,088 to 3,367 s each on 16 vCPUs (AMD EPYC).", "r²SCAN relaxation of the stack in the DFT code, 10 runs (361 atoms): 724 to 1,873 s each on 16 vCPUs (Intel Xeon)."]}